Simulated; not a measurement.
{"formula": "SrPt5Si3", "space_group": "Cmcm", "property": "electric field gradients and quadrupole couplings", "method": {"name": "r²SCAN", "program": "dft", "known_error": "These runs use's own PAW data, which differ from the ground state's."}, "notes": ["The gradients are for atoms at rest. Vzz is the tensor's principal value of largest size. A coupling is the size of eQVzz/h, for the isotope's tabulated quadrupole moment Q (Stone, IAEA, INDC(NDS)-0833, 2021). A site's number counts its element's sites in the structure's order.", "Spin–orbit coupling is left out, which can move the gradients at and beside Pt. In our tests it moved some heavy elements' by next to nothing, and Bi's in Bi₂Se₃ by over half."], "caution": "Some of these results are doubtful; see the notes after them.", "structure": {"cell": {"a": 3.958, "b": 12.5, "c": 12.677}, "sites": [["Sr", "4c", 0, 0.1553, 0.25], ["Pt", "4a", 0, 0, 0], ["Pt", "8f", 0, 0.2076, 0.5764], ["Pt", "8f", 0, 0.4473, 0.1441], ["Si", "4c", 0, 0.8843, 0.25], ["Si", "8f", 0, 0.3863, 0.539]], "relaxed_in": "r²SCAN", "starting_structure": "a calculated one from the Alexandria database"}, "values": {"sites": {"Sr": {"Vzz_1e21_V_per_m2": -0.43, "asymmetry": 0.34, "isotope": "87Sr", "quadrupole_coupling_size_MHz": 3.2, "highest_NQR_line_MHz": 0.528}, "Pt1": {"Vzz_1e21_V_per_m2": 13.3, "asymmetry": 0.36, "Vzz_axis": "at 61° to its shortest bond (to Si)"}, "Pt2": {"Vzz_1e21_V_per_m2": -14.9, "asymmetry": 0.02, "Vzz_axis": "at 18° to its shortest bond (to Si)"}, "Pt3": {"Vzz_1e21_V_per_m2": -20.3, "asymmetry": 0.85, "Vzz_axis": "towards a neighbouring Pt"}, "Si1": {"Vzz_1e21_V_per_m2": 2.48, "asymmetry": 0.18}, "Si2": {"Vzz_1e21_V_per_m2": -3.57, "asymmetry": 0.0}}}, "ground_state": {"method": "r²SCAN", "program": "dft", "energy_above_hull_meV_per_atom": 10, "magnetic_order": "none"}, "notes_on_the_results": {"notes": ["By Löwdin's projections in the DFT code, Pt1's d orbitals hold 9.00 electrons, and dxy + dx²−y² − (dxz + dyz)/2 − dz² is −0.11, with z along the axis of Vzz; Pt2's d orbitals hold 9.02 electrons, and dxy + dx²−y² − (dxz + dyz)/2 − dz² is +0.13, with z along the axis of Vzz; Pt3's d orbitals hold 8.98 electrons, and dxy + dx²−y² − (dxz + dyz)/2 − dz² is +0.04, with z along the axis of Vzz. These counts move charge from anions to cations, so they compare only between sites with like neighbours, and to about 0.03 electron. A positive imbalance makes Vzz more positive, but uneven p orbitals, which aren't counted, often outweigh it.", "The gradient at Pt1, Pt2 and Pt3 is what is left of large parts that cancel.", "At Sr, Si1 and Si2, a coarser mesh of k-points may change the gradient by up to a quarter, or by 0.04 × 10²¹ V/m² where it is small.", "We haven't compared a gradient at Pt1, Pt2 and Pt3 with measurement, so the known error doesn't cover it.", "Where the asymmetry is near 1, Vzz's sign and axis say little."]}, "run_times": {"this_property": ["r²SCAN single point with electric field gradients (18 atoms, 640 k-points): 1.7 min on 4 vCPUs (Intel Xeon).", "r²SCAN single point with electric field gradients on a coarser k-mesh as a check (18 atoms, 324 k-points): 1.7 min on 4 vCPUs (Intel Xeon).", "r²SCAN single point (18 atoms, 324 k-points): 31 s on 16 vCPUs (Intel Xeon).", "Together these used 22 vCPU-minutes."]}}